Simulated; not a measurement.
{"formula": "ScMgCo4", "space_group": "F-43m", "property": "surface energy and work function", "of": {"face": "(1 0 0)", "terminations": ["Mg, with 2 Co at 0.86 Å beneath it as cut", "2 Co, with Sc at 0.86 Å beneath it as cut"]}, "method": {"name": "r²SCAN on a slab", "program": "dft", "known_error": "In our r²SCAN tests on four faces of Fe and Ni, work functions were 0.25 to 1.0 eV too low, and Fe's mean surface energy matched measurement; other magnets' are untested."}, "notes": ["The slab was started in the crystal's magnetic order, and no other was tried at the face.", "The surface stress is rough: in our test on one face of a metal, it went from 0.8 to 1.9 N/m with the mesh and the thickness.", "The moments are sizes, for each element's outermost atoms, however deep those lie. Each is within a sphere whose radius is about 0.4 of its atom's shortest bond, so a change in that bond at the face changes the value by that alone.", "The cut breaks 25.5 Mg–Co (2.84 Å), 17.0 Co–Co (2.42 Å), 17.0 Sc–Co (2.84 Å) and 8.5 Sc–Mg (2.97 Å) bonds per nm², for the two new faces together.", "The slab's two sides differ, so its energy and stress are their means, and any pair of numbers is in the order of the terminations.", "The slab is bare and stoichiometric. A learned potential (PET-OMat) chose its cut and starting positions, from which r²SCAN relaxed it, with its middle held. A reconstruction may have been missed, and no other thickness was tried.", "The remaining notes are on the crystal's structure and ground state.", "r²SCAN can give a metal moments that are too large, or that the real one lacks, and can choose the wrong order."], "structure": {"cell": {"a": 6.86}, "sites": [["Sc", "4a", 0, 0, 0], ["Mg", "4c", 0.25, 0.25, 0.25], ["Co", "16e", 0.6252, 0.6252, 0.6252]], "relaxed_in": "r²SCAN", "starting_structure": "a calculated one from the Open Quantum Materials Database", "slab": {"atoms": 18, "thickness_A": 10.3, "surface_cell": {"a": 4.85, "b": 4.85, "gamma": 90.0}}}, "values": {"mean_surface_energy_J_per_m2": 2.13, "work_function_eV": [3.72, 4.23], "mean_tensile_surface_stress_averaged_over_directions_N_per_m": 2.0, "outer_atoms_move_out_from_slab_middle_A": [{"Mg": 0.03}, {"Co": -0.14}], "moment_within_spheres_of_topmost_atoms_μB": [{"Co": 1.8, "Sc": 0.41}, {"Co": 1.84, "Sc": 0.42}], "their_moment_within_spheres_in_the_crystal_μB": [{"Co": 1.75, "Sc": 0.42}, {"Co": 1.75, "Sc": 0.42}]}, "ground_state": {"method": "r²SCAN", "program": "dft", "energy_above_hull_meV_per_atom": 0, "magnetic_order": "ferromagnetic"}, "notes_on_the_results": {"notes": ["Another cut of this face gives 2.09 J/m²."]}, "run_times": {"this_property": ["The learned potential PET-OMat, first guess at the structure, which DFT may not use (6 atoms): 12 s on 4 vCPUs (AMD EPYC).", "The learned potential PET-OMat, screening and relaxations of candidate slabs, 3 runs (at most 96 atoms): from 42 s (1 face) to 1.8 min (7 faces) on 16 vCPUs, summing to 3.2 min.", "r²SCAN relaxation in a fixed cell, 6 runs (spin-polarised, cell with vacuum): from 28 s (18 atoms, 64 k-points, 4 steps) to 5.4 min (36 atoms, 40 k-points, 5 steps) on 16 vCPUs, summing to 15 min.", "r²SCAN single point, 8 runs (spin-polarised): from 31 s (18 atoms, 144 k-points, cell with vacuum) to 6.5 min (36 atoms, 84 k-points, cell with vacuum) on 16 vCPUs, summing to 29 min.", "r²SCAN single point, 3 runs (6 atoms, spin-polarised): from 4.0 min (2,448 k-points) to 7.6 min (2,592 k-points) on 4 vCPUs (Intel Xeon), summing to 16 min.", "Together these used 14 vCPU-hours.", "These runs were for 6 cuts of its faces together."]}}